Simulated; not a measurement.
{"formula": "Ra2Mg(BO3)2", "space_group": "R-3m", "property": "orbital make-up of the electronic states", "method": {"name": "r²SCAN, with Löwdin's projections of the states", "program": "our DFT code", "known_error": "In our tests on 61 crystals, our DFT code and VASP agreed within 0.05 eV on a centre and 1 point on a share nine times in ten, but another choice of orbitals often changes a share by 10 to 60% of itself, and typically moves a centre by 0.1 eV, or by 0.3 for an early metal's d and 0.7 for a metal's p."}, "notes": ["Our DFT code projects the states on free atoms' orbitals, made orthogonal by Löwdin's method, and our own script averages over energy, so counts and shares are approximate.", "A shell's centre is the mean energy of the middle 80% of its filled states, over all its element's atoms, and its marks are the means around their 10% and 90% points. Its count includes its share of the bonds, so a formally empty shell has one too.", "What a shell has below the lowest energy that is counted, as in the 2s bands of N, O and F, is left out, so its count can be short.", "Energies are from the valence-band top, and states are counted down to −12 eV. A shell may have gaps between its marks, so its centre is a mean and needn't be a level. Weight in a distant band can pull a mark far out, and the centre too.", "The shares of the highest filled and the lowest empty state are means over any states that are degenerate with them. Those within 0.3 eV can differ, since a flatter band nearby can outweigh that state.", "The empty d shell of Ra is projected on for the shares, and not for the counts.", "The d shell of Ra is wide enough to take in part of the neighbours' states, so its weight in the filled states can be too high.", "The values leave out spin–orbit coupling.", "The remaining notes are on the crystal's structure and ground state.", "Nearly all the compounds of Ra from which the hull is built are copies of like elements' compounds, so a missing competing phase is likelier than usual.", "The gap in r²SCAN is typically 20 to 30% too narrow, by our tests."], "caution": "Some of these results are doubtful; see the notes after them.", "structure": {"cell": {"a": 5.435, "c": 17.055}, "sites": [["Ra", "6c", 0, 0, 0.2244], ["Mg", "3a", 0, 0, 0], ["B", "6c", 0, 0, 0.4071], ["O", "18h", 0.1476, 0.8524, 0.5937]], "relaxed_in": "r²SCAN", "starting_structure": "a calculated one, made by putting other elements into a structure from the Materials Project or the Crystallography Open Database, with its cell estimated from like compounds, by learned potentials and a fit to DFT's volumes"}, "values": {"filled_shells": {"B 2p": {"electrons_per_atom": 1.1, "centre_eV": -4.03, "lower_mark_eV": -6.4, "upper_mark_eV": -3.0}, "O 2p": {"electrons_per_atom": 5.2, "centre_eV": -2.4, "lower_mark_eV": -5.4, "upper_mark_eV": -0.5}}, "shares_within_0.3_eV_of_the_valence_band_top_percent": {"O 2p": 93, "Ra 6d": 2, "the rest": 4}, "shares_within_0.3_eV_of_the_conduction_band_bottom_percent": {"Ra 6d": 6, "O 2p": 2, "B 2p": 1, "the rest": 92}, "shares_of_the_highest_filled_state_percent": {"O 2p": 98, "the rest": 2}, "shares_of_the_lowest_empty_state_percent": {"Ra 6d": 4, "the rest": 96}}, "ground_state": {"method": "r²SCAN", "program": "our DFT code", "energy_above_hull_meV_per_atom": 0, "magnetic_order": "none"}, "notes_on_the_results": {"notes": ["The rest of the states lies in shells that aren't named, such as most elements' outer s, or in no orbital, as between the atoms. At the conduction-band bottom it is so large that the named shells are a poor description. Most metals' empty p shells aren't projected on, so their neighbours' counts and shares take in part of that weight."]}, "run_times": {"this_property": ["Our DFT code, r²SCAN single point with density of states, 2 runs (11 atoms, 6×6×6 k-mesh, 12×12×12 k-mesh for the density of states): 23 to 26 s each on 16 vCPUs (Intel Xeon).", "Of these, the runs added for the analysis of the shells (methods run: r²SCAN) used 6.1 vCPU-minutes.", "Of these, the runs added for the analysis of the band edges (methods run: r²SCAN) used 6.9 vCPU-minutes.", "A calculation may also rest on runs that weren't added for it."]}}